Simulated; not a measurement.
{"formula": "Cu3Ga2(SeO3)6", "space_group": "P2_1/c", "property": "refractive index and optical absorption", "method": {"name": "r²SCAN by independent particles, moved to HSE06's gap, without excitons, local fields, phonons or spin–orbit coupling", "program": "dft", "known_error": "We have no test on magnets, and in our tests on 54 other crystals with direct gaps over 1.2 eV, it missed the refractive index measured below the gap by 3% on average."}, "notes": ["The onsets share the error of HSE06's gap. In our tests on nine magnetic oxides of copper, HSE06's gap was always wider than the measured one, by 1.4 eV on average.", "Coordinates of k are in the reciprocal axes of the conventional cell.", "The remaining notes are on the crystal's structure and ground state.", "r²SCAN can choose the wrong magnetic order, or give one to a crystal that really has none."], "caution": "Some of these results are doubtful; see the notes after them.", "structure": {"cell": {"a": 12.279, "b": 8.19, "c": 7.605, "beta": 95.84}, "sites": [["Cu", "2a", 0, 0, 0], ["Cu", "4e", 0.1206, 0.1243, 0.3681], ["Ga", "4e", 0.3254, 0.5064, 0.1342], ["Se", "4e", 0.1069, 0.6885, 0.1877], ["Se", "4e", 0.2866, 0.0972, 0.0517], ["Se", "4e", 0.4561, 0.698, 0.862], ["O", "4e", -0.0009, 0.7335, 0.5427], ["O", "4e", 0.017, 0.5362, 0.2451], ["O", "4e", 0.1781, 0.0323, 0.154], ["O", "4e", 0.177, 0.594, 0.0364], ["O", "4e", 0.2465, 0.0171, 0.8496], ["O", "4e", 0.2498, 0.1985, 0.5126], ["O", "4e", 0.3673, 0.7331, 0.1913], ["O", "4e", 0.3869, 0.526, 0.9116], ["O", "4e", 0.4463, 0.1107, 0.756]], "relaxed_in": "r²SCAN", "starting_structure": "a measured one from the Crystallography Open Database"}, "values": {"refractive_index_at_long_wavelengths": 1.91, "electronic_permittivity": 3.64, "refractive_index_at_589_nm": 1.95, "refractive_index_at_589_nm_by_polarisation": {"at 43° from c": 1.93, "along b": 1.95, "at 37° from a": 1.98}, "birefringence_at_long_wavelengths": 0.059, "birefringence_at_589_nm": 0.055, "abbe_number": 24, "onset_of_direct_absorption_at_1_per_μm_eV": 3.39, "onset_above_band_gap_eV": 0.03, "onset_of_direct_absorption_at_10_per_μm_eV": 3.44, "direct_absorption_at_589_nm_per_μm": 0, "efficiency_of_an_ideal_solar_cell_0.5_μm_thick_by_direct_absorption_percent": 1.6}, "ground_state": {"method": "r²SCAN", "program": "dft", "energy_above_hull_meV_per_atom": 0, "magnetic_order": "antiferromagnetic"}, "notes_on_the_results": {"notes": ["Every transition is moved up by 2.16 eV, which makes the least direct gap 3.39 eV, as in HSE06. The band gap in HSE06 is 3.36 eV, and without phonons nothing is absorbed between the two.", "The transition across r²SCAN's least direct gap, at the zone-boundary point k = (0, 0.5, 0.5), is weak: its Kane energy 2|p|²/m is 0.03 eV, as a mean over polarisations. No transition at that point up to 3.0 eV higher has a mean Kane energy of 1 eV. But absorption is strong just above that gap, so the transition across the least direct gap doesn't describe the edge.", "Some polarisation reaches 1 per μm at 3.39 eV, and at 3.63 eV all of them do, a spread of 0.24 eV. The first polarisation lies at 37° from c and the last at 16° from a, 74° apart. In between, the strongest absorption falls back to 0.41 per μm, at 3.56 eV.", "Up to 10 eV, the mean ε₂, smoothed, has peaks of 1.3 at 4.1 eV and 4.3 at 9.0 eV.", "The shift exceeds the gap that it corrects, so the strength of the absorption near the edge is uncertain. Where that absorption is strong, the index is uncertain too, even at long wavelengths. In a magnet one shift for all transitions is crude, and those within an ion's own shell, which colour many such crystals, are missing.", "The remaining notes are on the crystal's structure and ground state.", "Without a U, the gap in r²SCAN of a compound with moments on an open d shell can be several times too narrow."]}, "run_times": {"this_property": ["HSE06 single point with band energies (58 atoms, 8 k-points, bands at 4 k-points, spin-polarised): 2.0 min on 32 vCPUs (AMD EPYC).", "r²SCAN single point with independent-particle optics, 2 runs (58 atoms, 60 k-points, spin-polarised): 5.4 min (1 k-point for the optics, 73 empty bands) and 66 min (166 empty bands) on 16 vCPUs (AMD EPYC).", "Together these used 20 vCPU-hours."]}}